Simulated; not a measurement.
{"formula": "Ca2In3Si2", "space_group": "C2/m", "property": "electric field gradients and quadrupole couplings", "method": {"name": "r²SCAN", "program": "dft", "known_error": "In our tests on 74 crystals, 83 quadrupole couplings of various elements lay typically 10% from the measured ones, and within 25% four times in five, though small ones can be far off."}, "notes": ["The gradients are for atoms at rest. Vzz is the tensor's principal value of largest size. A coupling is the size of eQVzz/h, for the isotope's tabulated quadrupole moment Q (Stone, IAEA, INDC(NDS)-0833, 2021). A site's number counts its element's sites in the structure's order.", "Spin–orbit coupling is left out, which can move the gradients at and beside In. In our tests it moved some heavy elements' by next to nothing, and Bi's in Bi₂Se₃ by over half."], "caution": "Some of these results are doubtful; see the notes after them.", "structure": {"cell": {"a": 10.844, "b": 4.355, "c": 7.187, "beta": 101.82}, "sites": [["Ca", "4i", 0.3766, 0, 0.6645], ["In", "2a", 0, 0, 0], ["In", "4i", 0.3098, 0, 0.1515], ["Si", "4i", 0.0894, 0, 0.6218]], "relaxed_in": "r²SCAN", "starting_structure": "a calculated one from the Alexandria database"}, "values": {"sites": {"Ca": {"Vzz_1e21_V_per_m2": 0.85, "asymmetry": 0.57, "isotope": "43Ca", "quadrupole_coupling_size_MHz": 0.838, "highest_NQR_line_MHz": 0.173}, "In1": {"Vzz_1e21_V_per_m2": 6.46, "asymmetry": 0.82, "Vzz_axis": "at 46° to its shortest bond (to Si)", "isotope": "115In", "quadrupole_coupling_size_MHz": 121, "highest_NQR_line_MHz": 19.0}, "In2": {"Vzz_1e21_V_per_m2": -1.99, "asymmetry": 0.8, "Vzz_axis": "at 59° to its shortest bond (to Si)", "isotope": "115In", "quadrupole_coupling_size_MHz": 37.1, "highest_NQR_line_MHz": 5.86}, "Si": {"Vzz_1e21_V_per_m2": -1.75, "asymmetry": 0.83}}}, "ground_state": {"method": "r²SCAN", "program": "dft", "energy_above_hull_meV_per_atom": 116, "magnetic_order": "none"}, "notes_on_the_results": {"notes": ["By Löwdin's projections, In1's p orbital along the axis of Vzz holds 0.54 electrons, and the two across it 0.68 each on average; In2's p orbital along the axis of Vzz holds 0.70 electrons, and the two across it 0.67 each on average. These counts move charge from anions to cations, so they compare only between sites with like neighbours, and to about 0.03 electron. In our tests an imbalance of under 0.2 electron followed the gradient poorly.", "At Ca and Si, a coarser mesh of k-points may change the gradient by up to a quarter, or by 0.04 × 10²¹ V/m² where it is small.", "Where the asymmetry is near 1, Vzz's sign and axis say little."]}, "run_times": {"this_property": ["r²SCAN single point with electric field gradients, 2 runs (7 atoms): 33 s (2,400 k-points) and 38 s (1,296 k-points) on 16 vCPUs (Intel Xeon).", "r²SCAN single point (7 atoms, 576 k-points): 7 s on 16 vCPUs (AMD EPYC).", "Together these used 21 vCPU-minutes."]}}